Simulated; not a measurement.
{"formula": "LaPtZn4", "space_group": "Pmma", "property": "orbital make-up of the electronic states", "method": {"name": "r²SCAN, with Löwdin's projections of the states", "program": "our DFT code", "known_error": "In our tests on 61 crystals, our DFT code and VASP agreed within 0.05 eV on a centre and 1 point on a share nine times in ten, but another choice of orbitals often changes a share by 10 to 60% of itself, and typically moves a centre by 0.1 eV, or by 0.3 for an early metal's d and 0.7 for a metal's p."}, "notes": ["Our DFT code projects the states on free atoms' orbitals, made orthogonal by Löwdin's method, and our own script averages over energy, so counts and shares are approximate.", "A shell's centre is the mean energy of the middle 80% of its filled states, over all its element's atoms, and its marks are the means around their 10% and 90% points. Its count includes its share of the bonds, so a formally empty shell has one too.", "In our tests against measurement (in arXiv:1505.05245 and arXiv:2007.11150), r²SCAN put the d states of Zn and Cd 1.6 to 3.2 eV too high.", "Energies are from the Fermi level, and states are counted down to −12 eV, or −17 for La 5d and Zn 3d. A shell may have gaps between its marks, so its centre is a mean and needn't be a level. Weight in a distant band can pull a mark far out, and the centre too.", "Densities of states are of both spins, and are converged to about 5%, except beside narrow peaks and in dips. Those at the Fermi level are averaged over about 0.1 eV, so beside a steep edge they take in its tail.", "The d shell of La is wide enough to take in part of the neighbours' states, so its weight in the filled states and at the Fermi level can be too high.", "The f shell of La is empty in the free atom, so its count is mixed in from other states, and its weight in the filled states and at the Fermi level depends much on the projection.", "These states are calculated without spin–orbit coupling, which would split Pt 5d."], "caution": "Some of these results are doubtful; see the notes after them.", "structure": {"cell": {"a": 7.457, "b": 4.259, "c": 7.142}, "sites": [["La", "2e", 0.25, 0, 0.3781], ["Pt", "2e", 0.25, 0, 0.7825], ["Zn", "2a", 0, 0, 0], ["Zn", "2f", 0.25, 0.5, 0.0353], ["Zn", "4j", 0.0609, 0.5, 0.6986]], "relaxed_in": "r²SCAN", "starting_structure": "a calculated one from the Alexandria database"}, "values": {"filled_shells": {"La 5d": {"electrons_per_atom": 2.8, "centre_eV": -2.08, "lower_mark_eV": -5.8, "upper_mark_eV": -0.2}, "La 4f": {"electrons_per_atom": 0.2, "centre_eV": -1.56, "lower_mark_eV": -5.0, "upper_mark_eV": -0.1}, "Pt 5d": {"electrons_per_atom": 9.2, "centre_eV": -3.7, "lower_mark_eV": -5.9, "upper_mark_eV": -2.3}, "Zn 3d": {"electrons_per_atom": 10.0, "centre_eV": -7.28, "lower_mark_eV": -7.8, "upper_mark_eV": -6.9}}, "states_at_the_fermi_level_per_eV_per_atom": 0.53, "mean_states_per_eV_per_atom_in_ranges_from_the_fermi_level": {"−1.5 to 0 eV": 0.42, "−0.3 to 0 eV": 0.55, "0 to 0.3 eV": 0.48, "0 to 1.5 eV": 0.33}, "shares_at_the_fermi_level_percent": {"La 5d": 37, "Pt 5d": 6, "La 4f": 5, "Zn 3d": 1, "the rest": 51}, "states_at_the_fermi_level_per_eV_per_atom_of_its_element": {"La 5d": 1.18, "La 4f": 0.15, "Pt 5d": 0.19, "Zn 3d": 0.009}}, "ground_state": {"method": "r²SCAN", "program": "our DFT code", "energy_above_hull_meV_per_atom": 89, "magnetic_order": "none"}, "notes_on_the_results": {"notes": ["Within 1.5 eV of the Fermi level the density of states, per eV and atom and averaged over about 0.1 eV, is highest (0.58) at −0.10 eV. It stays above half of that from −1.23 to +0.83 eV. Within 1.5 eV of the Fermi level it is lowest (0.15) at +1.35 eV.", "The rest of the states lies in shells that aren't named, such as most elements' outer s, or in no orbital, as between the atoms. At the Fermi level it is so large that the named shells are a poor description. Most metals' empty p shells aren't projected on, so their neighbours' counts and shares take in part of that weight."]}, "run_times": {"this_property": ["Our DFT code, r²SCAN single point with density of states (12 atoms, 200 k-points, 1,296-point k-mesh for the density of states): 27 s on 16 vCPUs (AMD EPYC)."]}}